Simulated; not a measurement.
{"formula": "Ti3NiIr2In2Ga", "space_group": "Amm2", "property": "orbital make-up of the electronic states", "method": {"name": "r²SCAN, with Löwdin's projections of the states", "program": "our DFT code", "known_error": "In our tests on 61 crystals, our DFT code and VASP agreed within 0.05 eV on a centre and 1 point on a share nine times in ten, but another choice of orbitals often changes a share by 10 to 60% of itself, and typically moves a centre by 0.1 eV, or by 0.3 for an early metal's d and 0.7 for a metal's p."}, "notes": ["Our DFT code projects the states on free atoms' orbitals, made orthogonal by Löwdin's method, and our own script averages over energy, so counts and shares are approximate.", "A shell's centre is the mean energy of the middle 80% of its filled states, over all its element's atoms, and its marks are the means around their 10% and 90% points. Its count includes its share of the bonds, so a formally empty shell has one too.", "Energies are from the Fermi level, and states are counted down to −12 eV, or −17 for Ti 3d, In 5s, In 5p, Ga 4s and Ga 4p. A shell may have gaps between its marks, so its centre is a mean and needn't be a level. Weight in a distant band can pull a mark far out, and the centre too.", "Densities of states are of both spins, and are converged to about 5%, except beside narrow peaks and in dips. Those at the Fermi level are averaged over about 0.1 eV, so beside a steep edge they take in its tail.", "The rest of the states lies in shells that aren't named, such as most elements' outer s, or in no orbital, as between the atoms. Most metals' empty p shells aren't projected on, so their neighbours' counts and shares take in part of that weight.", "These states are calculated without spin–orbit coupling, which would split In 5p and Ir 5d."], "values": {"filled_shells": {"Ti 3d": {"electrons_per_atom": 2.8, "centre_eV": -2.27, "lower_mark_eV": -5.0, "upper_mark_eV": -0.5}, "Ni 3d": {"electrons_per_atom": 8.9, "centre_eV": -2.14, "lower_mark_eV": -3.3, "upper_mark_eV": -1.0}, "Ir 5d": {"electrons_per_atom": 8.0, "centre_eV": -3.33, "lower_mark_eV": -4.8, "upper_mark_eV": -1.9}, "In 5s": {"electrons_per_atom": 1.1, "centre_eV": -6.57, "lower_mark_eV": -9.1, "upper_mark_eV": -2.5}, "In 5p": {"electrons_per_atom": 2.5, "centre_eV": -3.45, "lower_mark_eV": -7.2, "upper_mark_eV": -0.7}, "Ga 4s": {"electrons_per_atom": 1.2, "centre_eV": -7.34, "lower_mark_eV": -9.5, "upper_mark_eV": -3.1}, "Ga 4p": {"electrons_per_atom": 2.5, "centre_eV": -3.57, "lower_mark_eV": -7.0, "upper_mark_eV": -0.8}}, "states_at_the_fermi_level_per_eV_per_atom": 0.22, "mean_states_per_eV_per_atom_in_ranges_from_the_fermi_level": {"−1.5 to 0 eV": 0.61, "−0.3 to 0 eV": 0.25, "0 to 0.3 eV": 0.39, "0 to 1.5 eV": 0.97}, "shares_at_the_fermi_level_percent": {"Ti 3d": 57, "Ni 3d": 12, "In 5p": 11, "Ir 5d": 8, "Ga 4p": 6, "In 5s": 1, "the rest": 4}, "states_at_the_fermi_level_per_eV_per_atom_of_its_element": {"Ti 3d": 0.37, "Ni 3d": 0.22, "Ir 5d": 0.082, "In 5s": 0.007, "In 5p": 0.11, "Ga 4s": 0.008, "Ga 4p": 0.11}}, "structure": {"cell": {"a": 3.057, "b": 12.639, "c": 7.386}, "sites": [["Ti", "2a", 0, 0, 0], ["Ti", "4d", 0, 0.1912, 0.389], ["Ni", "2a", 0, 0, 0.5569], ["Ir", "4e", 0.5, 0.1652, 0.0962], ["In", "4e", 0.5, 0.1304, 0.7256], ["Ga", "2b", 0.5, 0, 0.3132]], "relaxed_in": "r²SCAN", "starting_structure": "a calculated one from the Open Quantum Materials Database"}, "ground_state": {"method": "r²SCAN", "program": "our DFT code", "energy_above_hull_meV_per_atom": 16, "magnetic_order": "none"}, "notes_on_the_results": {"notes": ["Within 1.5 eV of the Fermi level the density of states, per eV and atom and averaged over about 0.1 eV, is highest (1.65) at +1.45 eV. Within 1.5 eV of the Fermi level it is lowest (0.21) at −0.05 eV."]}, "run_times": {"this_property": ["Our DFT code, r²SCAN single point with density of states (9 atoms, 432 k-points, 2,541-point k-mesh for the density of states): 49 s on 16 vCPUs (AMD EPYC)."]}}